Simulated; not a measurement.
{"formula": "YRh3Sn2", "space_group": "P6mm", "property": "relaxed structure and formation energy", "method": {"name": "r²SCAN", "program": "dft", "known_error": "On alloys and other crystals with few anions or none in our tests, it missed measured formation enthalpies by 0.05 eV per atom and volumes by 1.5% on average. Its competing phases and elements may have used any of our builds. Put on one zero, their energies agreed within 0.13 meV per atom in nine of ten, but about one magnetic run in fifty ended in another state."}, "notes": ["A learned potential took the relaxation's first steps, and DFT finished it. No distortion of lower symmetry was looked for, except any that an order of spins or orbitals brings, so the crystal may be unstable against one.", "The values with spin–orbit coupling rest on a further run, with no atom moved. All the others leave it out.", "The hull is built from a list of measured and predicted phases of these elements, in the same method. Most of those were relaxed by a learned potential and then loosely by DFT, which in a few left the potential's cell as it was.", "In our tests the cohesive energies of 22 transition metals missed by 0.4 eV per atom on average, and a compound carries its elements' errors in proportion.", "The states at the Fermi level are averaged over about 0.1 eV.", "The formation energy is relative to hcp Y (ferromagnetic in r²SCAN, unlike the real metal; the moments lower that metal by about 40 meV per Y atom), fcc Rh and grey Sn.", "r²SCAN puts grey tin, the reference for Sn, about 0.1 eV per atom too far below white tin, the metal (against the real difference in Mehl et al., arXiv:2010.07168). So a metal's formation energy can be about 0.1 eV too high for each Sn atom, as our fit to measured intermetallics also finds, with a wide scatter. That changes its energy above the hull only where elemental Sn is a competing phase."], "values": {"formation_energy_eV_per_atom": -0.72, "energy_above_hull_meV_per_atom": 3, "cohesive_energy_eV_per_atom": 5.21, "band_gap_eV": 0.0, "states_at_fermi_level_per_eV_per_atom": 0.24, "unenhanced_sommerfeld_coefficient_mJ_per_K2_per_mol_of_atoms": 0.56, "density_g_per_cm3": 8.95, "volume_Å3_per_atom": 19.65, "magnetic_order": "none", "formation_energy_with_spin_orbit_eV_per_atom": -0.716, "band_gap_with_spin_orbit_eV": 0.0, "states_at_fermi_level_with_spin_orbit_per_eV_per_atom": 0.24, "dimensions_of_bonding": 3, "is_polar": true, "nearest_neighbours_Å": {"Rh–Sn": 2.66, "Y–Rh": 2.96}, "neighbours": {"Y": "6 Rh at 2.96 Å and 6 Sn at 3.53 Å", "Rh": "4 Sn (2 at 2.66 and 2 at 2.69 Å), 4 Rh at 2.84 Å and 2 Y at 2.96 Å", "Sn": "6 Rh (3 at 2.66 and 3 at 2.69 Å), 3 Sn at 3.28 Å and 3 Y at 3.53 Å"}, "lowest_mixture_of_other_formulas": [{"formula": "YRh4Sn2", "space_group": "Pnma", "share_of_atoms": 0.5, "formation_energy_eV_per_atom": -0.653, "structure_is_by_analogy": true}, {"formula": "Y4Rh7Sn6", "space_group": "Im-3m", "share_of_atoms": 0.405, "formation_energy_eV_per_atom": -0.865, "structure_is_by_analogy": true}, {"formula": "RhSn", "space_group": "Pnma", "share_of_atoms": 0.095, "formation_energy_eV_per_atom": -0.488, "structure_is_by_analogy": true}], "energy_above_that_mixture_meV_per_atom": 3}, "structure": {"cell": {"a": 5.682, "c": 4.216}, "sites": [["Y", "1a", 0, 0, 0], ["Rh", "3c", 0.5, 0, 0.1962], ["Sn", "2b", "1/3", "2/3", 0.692]], "relaxed_in": "r²SCAN", "before_relaxation": {"source": "a calculated one, made by putting other elements into a structure from the Materials Project or the Crystallography Open Database and relaxing it with the learned potential PET-OMat", "space_group": "P6mm", "cell": {"a": 5.712, "c": 4.27}, "sites": [["Y", "1a", 0, 0, 0], ["Rh", "3c", 0.5, 0, 0.2004], ["Sn", "2b", "1/3", "2/3", 0.6975]]}}, "notes_on_the_results": {"notes": ["The RhSn in the mixture lies 27 meV per atom below a measured form, which is in space group P2_13 (COD 1538742).", "Another structure of this formula, one built by analogy with a form of YRh₃Si₂, in space group P6/mmm, lies 86 meV per atom above the crystal.", "No lower state came from starting with parallel spins."]}, "run_times": {"relaxation_and_ground_state": ["The learned potential PET-MAD, first guess at the structure, which DFT may not use (6 atoms): 15 s on 4 vCPUs (AMD EPYC).", "r²SCAN single point, 5 runs (6 atoms): from 7 s (324 k-points, light settings) to 14 s (972 k-points) on 4 vCPUs (AMD EPYC), summing to 51 s.", "r²SCAN relaxation (6 atoms, 441 k-points, 6 steps): 18 s on 4 vCPUs (AMD EPYC).", "r²SCAN relaxation (6 atoms, 972 k-points, 4 steps): 8 s on 16 vCPUs (AMD EPYC).", "r²SCAN single point with band energies (6 atoms, 490 k-points, bands at 171 k-points): 16 s on 4 vCPUs (AMD EPYC).", "r²SCAN single point with density of states (6 atoms, 175 k-points, 1,400-point k-mesh for the density of states): 14 s on 4 vCPUs (AMD EPYC).", "r²SCAN+SOC single point with density of states (6 atoms, 175 k-points, 1,400-point k-mesh for the density of states): 13 s on 16 vCPUs (AMD EPYC).", "Together these used 13 vCPU-minutes."]}}